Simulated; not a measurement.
{"formula": "Lu2Fe12P7", "space_group": "P-6", "property": "electric field gradients and quadrupole couplings", "method": {"name": "r²SCAN", "program": "dft", "known_error": "In our tests on 74 crystals, none a known magnet or with a U, 83 quadrupole couplings lay typically 10% from the measured ones, but small ones can be far off, and in four salts with nearly degenerate d orbitals Fe's Mössbauer splittings were mostly 1.6 to 3 times too large."}, "notes": ["The gradients are for atoms at rest. Vzz is the tensor's principal value of largest size. A coupling is the size of eQVzz/h, for the isotope's tabulated quadrupole moment Q (Stone, IAEA, INDC(NDS)-0833, 2021). A site's number counts its element's sites in the structure's order.", "Spin–orbit coupling is left out, which can move the gradients at and beside Lu. In our tests it moved some heavy elements' by next to nothing, and Bi's in Bi₂Se₃ by over half.", "The remaining notes are on the crystal's structure and ground state.", "r²SCAN puts the magnetic metals Cr, Fe and Co too low in energy beside many of their compounds, so one that has been made can seem unstable, most of all where that element is among its competing phases.", "A non-collinear magnetic order, of which none was calculated, may be lower.", "r²SCAN can give a metal moments that are too large, or that the real one lacks, and can choose the wrong order."], "caution": "Some of these results are doubtful; see the notes after them.", "values": {"sites": {"Lu1": {"Vzz_1e21_V_per_m2": -1.54, "asymmetry": 0.47, "Vzz_axis": "at right angles to c (towards a neighbouring Fe)", "isotope": "175Lu", "quadrupole_coupling_size_MHz": 130, "highest_NQR_line_MHz": 27.2}, "Lu2": {"Vzz_1e21_V_per_m2": -1.46, "asymmetry": 0.77, "Vzz_axis": "at right angles to c (towards a neighbouring Fe)", "isotope": "175Lu", "quadrupole_coupling_size_MHz": 123, "highest_NQR_line_MHz": 24.7}, "Fe1": {"Vzz_1e21_V_per_m2": -3.36, "asymmetry": 0.83}, "Fe2": {"Vzz_1e21_V_per_m2": -1.36, "asymmetry": 0.5}, "Fe3": {"Vzz_1e21_V_per_m2": -2.75, "asymmetry": 0.91}, "Fe4": {"Vzz_1e21_V_per_m2": -7.58, "asymmetry": 0.37}, "P1": {"Vzz_1e21_V_per_m2": 4.46, "asymmetry": 0.16}, "P2": {"Vzz_1e21_V_per_m2": -2.57, "asymmetry": 0.31}, "P3": {"Vzz_1e21_V_per_m2": 0.86, "asymmetry": 0.38}}}, "structure": {"cell": {"a": 9.195, "c": 3.523}, "sites": [["Lu", "1a", 0, 0, 0], ["Lu", "1d", "1/3", "2/3", 0.5], ["Fe", "3j", 0.0963, 0.3836, 0], ["Fe", "3j", 0.394, 0.2225, 0], ["Fe", "3k", 0.0583, 0.7698, 0.5], ["Fe", "3k", 0.5399, 0.115, 0.5], ["P", "1e", "2/3", "1/3", 0], ["P", "3j", 0.0775, 0.62, 0], ["P", "3k", 0.261, 0.055, 0.5]], "relaxed_in": "r²SCAN", "starting_structure": "a calculated one from the Materials Project"}, "ground_state": {"method": "r²SCAN", "program": "dft", "energy_above_hull_meV_per_atom": 27, "magnetic_order": "antiferromagnetic"}, "notes_on_the_results": {"notes": ["At Fe1, Fe2, Fe3, Fe4, P1, P2 and P3, a coarser mesh of k-points may change the gradient by up to a quarter, or by 0.04 × 10²¹ V/m² where it is small.", "The gradients are those of the magnetic state, whose order, uneven filling of the orbitals or slight distortion can give a site a gradient or an asymmetry that the structure's symmetry forbids. Where it makes a site's atoms differ, the largest is given. Vzz runs from −3.36 to −2.67 at Fe1, from −1.36 to +0.96 at Fe2, from −2.75 to +2.12 at Fe3, from −7.58 to −2.07 at Fe4, from −2.57 to −2.37 at P2 and from +0.66 to +0.86 at P3. An NQR line leaves out the hyperfine field of that order, which would split it.", "Where the asymmetry is near 1, Vzz's sign and axis say little.", "The remaining notes are on the crystal's structure and ground state.", "In its magnetic order, a distortion strains the crystal by up to 0.4% and shifts atoms by up to 0.05 Å, which is averaged out in the structure that is given."]}, "run_times": {"this_property": ["r²SCAN single point with electric field gradients, 2 runs (42 atoms, spin-polarised): 13 min (108 k-points) and 42 min (192 k-points) on 16 vCPUs (AMD EPYC)."]}}